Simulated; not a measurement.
{"formula": "Sr2RhAgN", "space_group": "P4/mmm", "property": "Bader charges", "method": {"name": "r²SCAN, with Bader's analysis of the density", "program": "our DFT code", "known_error": "In our tests on over 100 crystals, our DFT code's and VASP's mean charges of an element differed by 0.01 e in the median, and by about 0.3 e at most, in perchlorates, where our DFT code's match a calculation with all the electrons."}, "notes": ["A Bader charge is not an oxidation state: in a salt it's usually smaller, and in an alloy it also counts how the atoms share the space.", "Our own script averages the atoms' charges, and gives any maximum of the density on a bond between two like atoms of a non-metal or metalloid to those atoms.", "Electrons between the atoms, as in an electride, count as an atom's unless the density has a maximum there."], "structure": {"cell": {"a": 5.413, "c": 3.795}, "sites": [["Sr", "2e", 0, 0.5, 0.5], ["Rh", "1a", 0, 0, 0], ["Ag", "1c", 0.5, 0.5, 0], ["N", "1b", 0, 0, 0.5]], "relaxed_in": "r²SCAN", "starting_structure": "a calculated one from the Open Quantum Materials Database"}, "values": {"mean_charges_e": {"Sr": 1.37, "Rh": -0.36, "Ag": -1.03, "N": -1.34}, "mean_basin_volumes_Å3": {"Sr": 19.1, "Rh": 26.2, "Ag": 33.5, "N": 13.3}}, "ground_state": {"method": "r²SCAN", "program": "our DFT code", "energy_above_hull_meV_per_atom": 0, "magnetic_order": "none"}, "run_times": {"this_property": ["Our DFT code, r²SCAN single point with Bader charges (5 atoms, 784 k-points): 11 s on 4 vCPUs (AMD EPYC)."]}}